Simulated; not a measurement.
{"formula": "Na2CeCu2Se4", "space_group": "C2/m", "property": "band gap", "method": {"name": "HSE06, without phonons or spin–orbit coupling, but for the values that name the coupling", "program": "dft", "known_error": "In our three tests on gaps that end in an empty f level, HSE06 without spin–orbit coupling lay 0 to 1.1 eV above the measured optical gap."}, "notes": ["The change that spin–orbit coupling makes to the gap is from HSE06 made self-consistent with it.", "Coordinates of k are in the reciprocal axes of the conventional cell.", "The remaining notes are on the crystal's structure and ground state.", "r²SCAN leaves the 4f electron of trivalent Ce at the Fermi level, which can make an insulator a metal. A partly filled 4f shell has several states in r²SCAN, and a calculation can end in one that is up to 0.1 eV per atom above the lowest."], "caution": "The crystal's structure or ground state is in some doubt; see the notes after the results.", "values": {"band_gap_eV": 1.03, "gap_type": "indirect", "valence_top_at": "Γ", "conduction_bottom_at": "zone-boundary point k = (0.5, 0.5, −0.5)", "least_direct_gap_eV": 1.18, "least_direct_gap_at": "zone-boundary point k = (1, 0, 0)", "band_gap_with_spin_orbit_eV": 0.92, "least_direct_gap_with_spin_orbit_eV": 1.09}, "structure": {"cell": {"a": 14.633, "b": 4.027, "c": 7.544, "beta": 113.29}, "sites": [["Na", "4i", 0.1336, 0, 0.5692], ["Ce", "2a", 0, 0, 0], ["Cu", "4i", 0.3151, 0, 0.0062], ["Se", "4i", 0.2114, 0, 0.2035], ["Se", "4i", 0.4841, 0, 0.2551]], "relaxed_in": "r²SCAN", "starting_structure": "a calculated one from the Alexandria database"}, "ground_state": {"method": "r²SCAN", "program": "dft", "energy_above_hull_meV_per_atom": 6, "band_gap_eV": 0.23, "magnetic_order": "none"}, "notes_on_the_results": {"notes": ["The remaining notes are on the crystal's structure and ground state.", "Its Ce comes out tetravalent, with no moment, which is doubtful in a compound without N, O, F or Cl: in our tests Ce was trivalent in all 30 such compounds that had a gap and a measured structure, though most of their formulas ask for that. So the real crystal, if it exists, may have moments on Ce, and then a narrower gap or none, whatever the method's usual error."]}, "run_times": {"this_property": ["HSE06 single point with band energies, 3 runs (9 atoms, bands at 5 k-points): from 61 s (48 k-points) to 2.0 min (36 k-points) on 16 vCPUs, summing to 4.7 min.", "r²SCAN+SOC single point with band energies (9 atoms, 60 k-points, with a search for the band edges over many further k-points): 34 s on 16 vCPUs (Intel Xeon).", "HSE06+SOC single point with band energies (9 atoms, 48 k-points, bands at 1 k-point): 6.7 min on 32 vCPUs (Intel Xeon).", "Together these used 5.0 vCPU-hours."]}}